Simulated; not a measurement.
{"formula": "V6CoAu", "space_group": "Pm-3", "property": "orbital make-up of the electronic states", "method": {"name": "r²SCAN, with Löwdin's projections of the states", "program": "our DFT code", "known_error": "In our tests on 61 crystals, our DFT code and VASP agreed within 0.05 eV on a centre and 1 point on a share nine times in ten, but another choice of orbitals often changes a share by 10 to 60% of itself, and typically moves a centre by 0.1 eV, or by 0.3 for an early metal's d and 0.7 for a metal's p."}, "notes": ["Our DFT code projects the states on free atoms' orbitals, made orthogonal by Löwdin's method, and our own script averages over energy, so counts and shares are approximate.", "A shell's centre is the mean energy of the middle 80% of its filled states, over all its element's atoms, and its marks are the means around their 10% and 90% points. Its count includes its share of the bonds, so a formally empty shell has one too.", "Energies are from the Fermi level, and states are counted down to −12 eV, or −17 for V 3d. A shell may have gaps between its marks, so its centre is a mean and needn't be a level. Weight in a distant band can pull a mark far out, and the centre too.", "Densities of states are of both spins, and are converged to about 5%, except beside narrow peaks and in dips. Those at the Fermi level are averaged over about 0.1 eV, so beside a steep edge they take in its tail.", "The rest of the states lies in shells that aren't named, such as most elements' outer s, or in no orbital, as between the atoms. Most metals' empty p shells aren't projected on, so their neighbours' counts and shares take in part of that weight.", "These states are calculated without spin–orbit coupling, which would split Au 5d.", "The remaining notes are on the crystal's structure and ground state.", "r²SCAN puts the magnetic metals Cr, Fe and Co too low in energy beside many of their compounds, so one that has been made can seem unstable, most of all where that element is among its competing phases.", "r²SCAN can give a metal moments that are too large, or that the real one lacks, and can choose the wrong order."], "caution": "The crystal's structure or ground state is in some doubt; see the notes after the results.", "structure": {"cell": {"a": 4.749}, "sites": [["V", "6f", 0.2406, 0, 0.5], ["Co", "1a", 0, 0, 0], ["Au", "1b", 0.5, 0.5, 0.5]], "relaxed_in": "r²SCAN", "starting_structure": "a calculated one from the Open Quantum Materials Database"}, "values": {"filled_shells": {"V 3d": {"electrons_per_atom": 4.0, "centre_eV": -1.74, "lower_mark_eV": -4.1, "upper_mark_eV": -0.5}, "Co 3d": {"electrons_per_atom": 7.8, "centre_eV": -2.36, "lower_mark_eV": -3.4, "upper_mark_eV": -0.8}, "Au 5d": {"electrons_per_atom": 9.4, "centre_eV": -6.42, "lower_mark_eV": -6.7, "upper_mark_eV": -5.1}}, "states_at_the_fermi_level_per_eV_per_atom": 1.12, "mean_states_per_eV_per_atom_in_ranges_from_the_fermi_level": {"−1.5 to 0 eV": 1.19, "−0.3 to 0 eV": 0.85, "0 to 0.3 eV": 1.32, "0 to 1.5 eV": 1.08}, "shares_at_the_fermi_level_percent": {"V 3d": 80, "Co 3d": 9, "Au 5d": 3, "the rest": 8}, "states_at_the_fermi_level_per_eV_per_atom_of_its_element": {"V 3d": 1.2, "Co 3d": 0.83, "Au 5d": 0.26}}, "ground_state": {"method": "r²SCAN", "program": "our DFT code", "energy_above_hull_meV_per_atom": 50, "magnetic_order": "ferrimagnetic", "kind_of_order_is_decided_in_this_method": false}, "notes_on_the_results": {"notes": ["Within 1.5 eV of the Fermi level the density of states, per eV and atom and averaged over about 0.1 eV, is highest (2.01) at the lower end of that range. Within 1.5 eV of the Fermi level it is lowest (0.59) at +1.10 eV.", "The remaining notes are on the crystal's structure and ground state.", "The magnetic order is undecided, since the lowest states are too close to rank with confidence.", "In its magnetic order, a distortion shifts atoms by up to 0.02 Å, which is averaged out in the structure that is given."]}, "run_times": {"this_property": ["Our DFT code, r²SCAN single point with density of states (8 atoms, 8×8×8 k-mesh, 14×14×14 k-mesh for the density of states, spin-polarised): 1.7 min on 16 vCPUs (AMD EPYC)."]}}